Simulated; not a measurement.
{"formula": "Y6SbP2Te3", "space_group": "C2/m", "property": "orbital make-up of the electronic states", "method": {"name": "r²SCAN+rVV10, with Löwdin's projections of the states", "program": "our DFT code", "known_error": "In our tests on 61 crystals, our DFT code and VASP agreed within 0.05 eV on a centre and 1 point on a share nine times in ten, but another choice of orbitals often changes a share by 10 to 60% of itself, and typically moves a centre by 0.1 eV, or by 0.3 for an early metal's d and 0.7 for a metal's p."}, "notes": ["Our DFT code projects the states on free atoms' orbitals, made orthogonal by Löwdin's method, and our own script averages over energy, so counts and shares are approximate.", "A shell's centre is the mean energy of the middle 80% of its filled states, over all its element's atoms, and its marks are the means around their 10% and 90% points. Its count includes its share of the bonds, so a formally empty shell has one too.", "Energies are from the Fermi level, and states are counted down to −17 eV. A shell may have gaps between its marks, so its centre is a mean and needn't be a level. Weight in a distant band can pull a mark far out, and the centre too.", "Densities of states are of both spins, and are converged to about 5%, except beside narrow peaks and in dips. Those at the Fermi level are averaged over about 0.1 eV, so beside a steep edge they take in its tail.", "The rest of the states lies in shells that aren't named, such as most elements' outer s, or in no orbital, as between the atoms. Most metals' empty p shells aren't projected on, so their neighbours' counts and shares take in part of that weight.", "The d shell of Y is wide enough to take in part of the neighbours' states, so its weight in the filled states and at the Fermi level can be too high.", "These states are calculated without spin–orbit coupling, which would split Sb 5p and Te 5p."], "values": {"filled_shells": {"Y 4d": {"electrons_per_atom": 2.1, "centre_eV": null, "lower_mark_eV": null, "upper_mark_eV": -0.4}, "Sb 5s": {"electrons_per_atom": 1.5, "centre_eV": -9.85, "lower_mark_eV": -10.0, "upper_mark_eV": -9.0}, "Sb 5p": {"electrons_per_atom": 3.9, "centre_eV": -2.87, "lower_mark_eV": -4.6, "upper_mark_eV": -1.9}, "P 3p": {"electrons_per_atom": 4.0, "centre_eV": -3.4, "lower_mark_eV": -4.6, "upper_mark_eV": -2.7}, "Te 5s": {"electrons_per_atom": 1.6, "centre_eV": -12.34, "lower_mark_eV": -12.8, "upper_mark_eV": -11.7}, "Te 5p": {"electrons_per_atom": 4.6, "centre_eV": -3.96, "lower_mark_eV": -5.2, "upper_mark_eV": -2.6}}, "states_at_the_fermi_level_per_eV_per_atom": 0.29, "mean_states_per_eV_per_atom_in_ranges_from_the_fermi_level": {"−1.5 to 0 eV": 0.17, "−0.3 to 0 eV": 0.37, "0 to 0.3 eV": 0.26, "0 to 1.5 eV": 0.48}, "shares_at_the_fermi_level_percent": {"Y 4d": 84, "Te 5p": 5, "Sb 5p": 2, "P 3p": 2, "the rest": 6}, "states_at_the_fermi_level_per_eV_per_atom_of_its_element": {"Y 4d": 0.49, "Sb 5s": 0.004, "Sb 5p": 0.08, "P 3p": 0.039, "Te 5s": 0.003, "Te 5p": 0.063}}, "structure": {"cell": {"a": 18.611, "b": 4.186, "c": 8.576, "beta": 104.58}, "sites": [["Y", "4i", 0.1693, 0, 0.1194], ["Y", "4i", 0.1769, 0, 0.564], ["Y", "4i", 0.4846, 0, 0.7461], ["Sb", "2a", 0, 0, 0], ["P", "4i", 0.331, 0, 0.6622], ["Te", "2c", 0, 0, 0.5], ["Te", "4i", 0.338, 0, 0.1662]], "relaxed_in": "r²SCAN+rVV10", "starting_structure": "a calculated one from the Alexandria database"}, "ground_state": {"method": "r²SCAN+rVV10", "program": "our DFT code", "energy_above_hull_meV_per_atom": 19, "magnetic_order": "none"}, "notes_on_the_results": {"notes": ["Part of Y 4d lies far down, among the s bands, which pull its lower mark down to −8.9 eV, and can pull its centre too, which comes out at −3.31 eV, so neither is given as a value.", "Within 1.5 eV of the Fermi level the density of states, per eV and atom and averaged over about 0.1 eV, is highest (0.70) at the upper end of that range. Within 1.5 eV of the Fermi level it is lowest (0.022) at −1.30 eV."]}, "run_times": {"this_property": ["Our DFT code, r²SCAN+rVV10 single point with density of states (12 atoms, 405 k-points, 2,048-point k-mesh for the density of states): 1.9 min on 16 vCPUs (AMD EPYC)."]}}